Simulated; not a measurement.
{"formula": "BaSrAm2O6", "space_group": "P2_1/m", "property": "magnetic ground state among collinear orders", "method": {"name": "r²SCAN", "program": "dft", "known_error": "On compounds of Ce, Yb and the actinides in our tests, it told rightly whether a magnet has a net moment or is an antiferromagnet in 29 of 41, and gave moments to 30 of 43 that have no magnetic order."}, "notes": ["The moments are spins alone, and a site's is that within a sphere whose radius is about 0.4 of its atom's shortest bond.", "A label such as Am1 counts that element's sites, in the structure's order.", "The values with spin–orbit coupling rest on a further run, with no atom moved and the spins started along c. All the others leave it out.", "Rough estimates, from structures that learned potentials relaxed, put some other structures of this formula higher, and DFT didn't calculate them.", "Nearly all the compounds of Am from which the hull is built are copies of like elements' compounds, so a missing competing phase is likelier than usual.", "A partly filled 5f shell has several states in r²SCAN, and a calculation can end in one that is up to 0.1 eV per atom above the lowest, with another gap and another ranking of the magnetic orders. In our tests against measurement, r²SCAN bound trivalent americium too weakly, by about 0.8 eV for each Am atom, and tetravalent by 0.4. So it can make americium divalent where it really isn't.", "The moments on americium are the spins alone, without the orbital moment, which opposes the spin and is usually as large or larger. The real moments on americium, and their order, may be quite different, or they may vanish.", "r²SCAN puts the filled 5f levels of americium too high and the empty ones too low, so the real gap may be much wider than r²SCAN's, as it was by 1.5 to 2 eV in our tests of three dioxides."], "caution": "Some of these results are doubtful; see the notes after them.", "values": {"magnetic_order": "antiferromagnetic", "kind_of_order_is_decided_in_this_method": true, "net_moment_μB_per_formula_unit": 0.0, "site_moments_μB": {"Am1": [4.62, -4.62], "Am2": [4.6, -4.6], "O3": [0.09, -0.09], "O4": [0.09, -0.09]}, "with_spin_orbit": {"sizes_of_spin_moments_μB": {"Am": 4.4}}, "without_it_on_the_same_k_points": {"sizes_of_spin_moments_μB": {"Am": 4.61}}, "list_of_orders": [{"order": "the ground state's order (spins opposed in all of the Am1–Am1 pairs at 4.28 Å, all of the Am2–Am2 pairs at 4.28 Å, none of the Am1–Am2 pairs at 4.35 Å and none of the Am1–Am1 pairs at 6.11 Å)", "energy_meV_per_magnetic_atom": -4.4}, {"order": "parallel spins", "energy_meV_per_magnetic_atom": 0}, {"order": "spins opposed in half of the Am1–Am1 pairs at 4.28 Å, half of the Am2–Am2 pairs at 4.28 Å, none of the Am1–Am2 pairs at 4.35 Å and none of the Am1–Am1 pairs at 6.11 Å", "energy_meV_per_magnetic_atom": 0.2}, {"order": "spins opposed in all of the Am1–Am1 pairs at 4.28 Å, all of the Am2–Am2 pairs at 4.28 Å, all of the Am1–Am2 pairs at 4.35 Å and none of the Am1–Am1 pairs at 6.11 Å", "energy_meV_per_magnetic_atom": 95}]}, "structure": {"cell": {"a": 6.115, "b": 8.557, "c": 6.181, "beta": 89.84}, "sites": [["Ba", "2e", 0.0062, 0.25, 0.5311], ["Sr", "2e", 0.4903, 0.25, 0.0383], ["Am", "2a", 0, 0, 0], ["Am", "2d", 0.5, 0, 0.5], ["O", "2e", 0.5762, 0.25, 0.4559], ["O", "2e", 0.9032, 0.25, 0.9921], ["O", "4f", 0.2218, 0.0385, 0.2917], ["O", "4f", 0.2835, 0.0523, 0.7984]], "relaxed_in": "r²SCAN", "starting_structure": "a guess, made by putting other elements into another crystal's structure, with its cell estimated from like compounds, by learned potentials and a fit to DFT's volumes"}, "ground_state": {"method": "r²SCAN", "program": "dft", "energy_above_hull_meV_per_atom": 14}, "notes_on_the_results": {"notes": ["By their coarse meshes of k-points, the list's energies can be several meV off.", "Spins are opposed in all of the Am1–Am1 pairs at 4.28 Å and in all of the Am2–Am2 pairs at 4.28 Å. The spins form alternating (010) layers, 4.3 Å apart. The pairs that O bridges at over 140° are Am–O–Am at 4.28 Å (149 to 152°), all opposed; and Am–O–Am at 4.35 Å (150 to 157°), all parallel.", "This is the lowest state found from 27 collinear starts. The list's distances and energies, per Am, are from rougher runs with fewer k-points, on the structure relaxed from parallel spins. With the full k-points, and relaxed only where that promised a gain, this state lies 4.4 meV per Am below parallel spins. Relaxing this order promised next to no gain, so its structure is the one to which the parallel start relaxed. The list leaves out further states, from +38 up."]}}